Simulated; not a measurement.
{"formula": "CsAu2AsS4", "space_group": "I222", "property": "relaxed structure and formation energy", "method": {"name": "r²SCAN+rVV10", "program": "our DFT code"}, "notes": ["A learned potential took the relaxation's first steps, and DFT finished it. No distortion of lower symmetry was looked for, except any that an order of spins or orbitals brings, so the crystal may be unstable against one.", "The values with spin–orbit coupling rest on a further run, with no atom moved. All the others leave it out. In our tests on six compounds, our DFT code and VASP differed by 0.01 eV per atom on average in the coupling's effect on the formation energy.", "The hull is built from a list of measured and predicted phases of these elements, in the same method. Most of those were relaxed by a learned potential and then loosely by DFT, which in a few left the potential's cell as it was.", "In our tests the cohesive energies of 22 transition metals missed by 0.4 eV per atom on average, and a compound carries its elements' errors in proportion.", "The formation energy is relative to bcc Cs, fcc Au, grey As and orthorhombic S₈.", "Our list of phases has no other structure of this formula, so none was compared.", "The gap in r²SCAN+rVV10 is typically 20 to 30% too narrow, by our tests."], "structure": {"cell": {"a": 6.18, "b": 8.133, "c": 8.877}, "sites": [["Cs", "2a", 0, 0, 0], ["Au", "4j", 0, 0.5, 0.1672], ["As", "2c", 0, 0, 0.5], ["S", "8k", 0.1937, 0.1614, 0.3525]], "relaxed_in": "r²SCAN+rVV10", "before_relaxation": {"source": "a calculated one from the Alexandria database", "space_group": "I222", "cell": {"a": 6.279, "b": 8.488, "c": 9.28}, "sites": [["Cs", "2a", 0, 0, 0], ["Au", "4j", 0, 0.5, 0.1609], ["As", "2c", 0, 0, 0.5], ["S", "8k", 0.1942, 0.1542, 0.3553]]}}, "values": {"formation_energy_eV_per_atom": -0.421, "energy_above_hull_meV_per_atom": 40, "cohesive_energy_eV_per_atom": 3.39, "band_gap_eV": 1.56, "gap_is_direct": true, "least_direct_gap_eV": 1.56, "density_g_per_cm3": 5.43, "volume_Å3_per_atom": 27.88, "magnetic_order": "none", "formation_energy_with_spin_orbit_eV_per_atom": -0.41, "band_gap_with_spin_orbit_eV": 1.49, "least_direct_gap_with_spin_orbit_eV": 1.49, "dimensions_of_bonding": 3, "is_polar": false, "nearest_neighbours_Å": {"As–S": 2.21, "Au–S": 2.31, "Cs–S": 3.59}, "neighbours": {"Cs": "8 S (4 at 3.59 and 4 at 3.60 Å)", "Au": "2 S at 2.31 Å (171° apart) and 1 Au at 2.97 Å [2 more S at 3.42 Å]", "As": "4 S at 2.21 Å [AsS₄ tetrahedron, angles 107 to 114°]", "S": "1 As at 2.21 Å, 1 Au at 2.31 Å (As–S–Au 99°) and 2 Cs at 3.59 and 3.60 Å"}, "lowest_mixture_of_other_formulas": [{"formula": "Cs2AuAsS4", "space_group": "P2_1/m", "share_of_atoms": 0.429, "formation_energy_eV_per_atom": -0.805, "structure_is_by_analogy": true}, {"formula": "AuS", "space_group": "C2/m", "share_of_atoms": 0.339, "formation_energy_eV_per_atom": -0.089, "structure_is_from": "our own calculations"}, {"formula": "Cs2As8S13", "space_group": "Pbcn", "share_of_atoms": 0.205, "formation_energy_eV_per_atom": -0.416, "structure_is_from": "the Materials Project"}, {"formula": "Au", "share_of_atoms": 0.027}], "energy_above_that_mixture_meV_per_atom": 40}, "notes_on_the_results": {"notes": ["No moments survive from a start with parallel spins.", "The band gap is direct, at the zone-boundary point k = (0, 0, 1). Here k is in the reciprocal axes of the conventional cell."], "on_the_method": {"known_error": "On compounds with a large volume per atom in our tests, it missed measured formation enthalpies by 0.06 eV per atom and volumes by 1.7% on average. Its competing phases and elements may have used any of our builds. Put on one zero, their energies agreed within 0.13 meV per atom in nine of ten, but about one magnetic run in fifty ended in another state."}}, "run_times": {"relaxation_and_ground_state": ["The learned potential PET-MAD, first guess at the structure, which DFT may not use (8 atoms): 15 s on 4 vCPUs (Intel Xeon).", "Our DFT code, r²SCAN+rVV10 single point, 3 runs (8 atoms): from 12 s (32 k-points) to 17 s (192 k-points) on 4 vCPUs (Intel Xeon), summing to 44 s.", "Our DFT code, r²SCAN+rVV10 relaxation (8 atoms, 45 k-points, 6 steps): 16 s on 4 vCPUs (Intel Xeon).", "Our DFT code, r²SCAN+rVV10 single point with band energies, 2 runs (8 atoms, 45 k-points): 9 s (bands at 4 k-points) and 18 s (bands at 51 k-points) on 4 vCPUs (Intel Xeon).", "Our DFT code, r²SCAN+rVV10+SOC single point with band energies (8 atoms, 32 k-points, bands at 10 k-points): 7 s on 16 vCPUs (Intel Xeon).", "Together these used 8.7 vCPU-minutes."]}}